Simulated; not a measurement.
{"material": "Pd₂B on AlGaN₂(000-1)", "family": "contacts to nitride semiconductors", "design": {"semiconductor": "AlGaN2", "face": "(000-1)", "contact": "Pd2B"}, "name": "Pd₂B on AlGaN₂(000-1)", "semiconductor": "AlGaN2", "semiconductor_face": "(000-1)", "contact": "Pd2B", "contact_structure": "relaxed from COD 1511294", "contact_space_group": "Pnnm", "spin": "none, so any magnetic order is left out", "terminating_element": null, "segregated_element": null, "method": "Periodic cells of alternating semiconductor and contact, each with two interfaces and its own orientation of the contact, which takes the strain. The learned potential PET-MAD chose each cell's endings and arrangement. Our DFT code then relaxed all but the semiconductor's middle in r²SCAN (PAW, 480 eV). A barrier joins r²SCAN's Fermi level to the bulk's HSE06 band edges through the electrostatic potential in that middle, with spin–orbit coupling in the valence edge. It is the named face's, and the interface energy is the mean of that face's and the opposite one's. The interface energy is against the bulk semiconductor and the strained contact, whose strain energy is the learned potential's, at the chemical potentials given, which are in the middle of any range that is left free, and against the pure element for any added atoms. That with no reservoir has each cell at the potentials that favour it least, of those that the two crystals allow with the difference between the two mixed elements held as given. A relaxation has settled once its forces are under 0.12 eV/Å and the next step promises under 0.03 eV, or once they are under 0.35 eV/Å and two steps have gained under 0.03 eV.", "check_against_measurements": {"summary": "This method failed its comparison with measurements on such contacts. Against published electron barriers of 13 contacts on GaN and AlN, it was 1.16 eV off (root mean square), though studies of n-type and p-type layers differ by more than that among themselves. Within one study, the difference between two contacts was 1.00 eV off, which is worse than the 0.42 eV of predicting none. AlGaN₂, BN, most compounds and interface energies are unchecked. That comparison came before the search was made to favour stoichiometric faces, and a rerun of most of its cases was still worse than predicting none. The calculated gaps of GaN and AlN are 3.15 and 5.61 eV, against a measured 3.43 (Liu et al., MRS Proceedings) and 6.02 (Physical Review B 82, 075208, 2010). So these values are this method's, and aren't known to be a real contact's.", "properties": {}}, "notes": ["across this face the ordered alloy is a stack of pure planes, and each face is tried with only three of its four endings, so which parent compound's layer the contact meets, and a surplus of up to a plane, needn't be a preference", "on this polar face the barrier is rough, as the potential's slope in the semiconductor's middle is followed in a straight line to the face", "every interface is clean and at 0 K; the search lets the outer 3 to 4 Å of each crystal mix, which for a reactive metal can take up most or all of the contact, as that may be only 11 Å thick", "the search is short and can miss the lowest arrangement, and the barriers have no image lowering or band bending", "the k-mesh is shifted to leave out the zone's centre, so states at a band's very edge aren't sampled; a negative barrier means that the Fermi level lies in the band, and its size is rough", "VASP supplied the band edges' small steps from the k-mesh to the true extrema, and the spin–orbit shift", "the two mixed elements' chemical potentials differ as the energies of formation of AlN and GaN do, or as nearly as the contact allows", "in choosing the cells, any more or less N than a stoichiometric face has was priced at whichever end of the semiconductor's range of chemical potentials favours it least", "AlGaN₂ is an ordered crystal, which stands for the alloy with equal parts", "the search could add or remove outer atoms, so the element that meets the contact needn't be the one that usually ends this face"], "caution": "Some of these results are doubtful; see the notes after them.", "electron_barrier_eV": 2.37, "hole_barrier_eV": 1.81, "hse06_band_gap_eV": 4.18, "interface_energy_J_per_m2": 1.79, "interface_energy_with_no_reservoir_J_per_m2": 1.87, "values_are": "means over the cells", "cells_without_a_result": 0, "barrier_standard_error_eV": 0.43, "barrier_standard_error_is": "from these cells' scatter", "chemical_potentials_against_the_elements_eV": {"Al": -2.6, "Ga": -0.65, "N": -0.65, "Pd": -0.21, "B": -0.43}, "cells": [{"contact_face": "(120)", "contact_strains_percent": [1.5, -0.0], "area_angstrom2": 68.5, "formula": "Al40B23Ga32N72Pd48", "electron_barrier_eV": 2.05, "hole_barrier_eV": 2.13, "interface_energy_J_per_m2": 1.63, "rough_electron_barrier_at_the_opposite_face_eV": 1.6, "k_mesh": [4, 4, 1], "largest_force_eV_per_angstrom": 0.077, "relaxation_settled": true, "thickest_mixed_layer_angstrom": 0.0, "contact_atoms": 71, "contact_atoms_over_3.6_angstrom_from_the_semiconductors": 46, "structure_from_the_learned_potential": {"lattice_angstrom": [[6.291, 0.0, 0.0], [0.0, 10.896, 0.0], [2.517, -0.384, 36.614]], "species": ["Pd", "Pd", "Pd", "Pd", "Pd", "Pd", "Pd", "Pd", "B", "B", "B", "B", "Pd", "Pd", "B", "Pd", "Pd", "Pd", "Pd", "Pd", "Pd", "Al", "Al", "Al", "Al", "Al", "Al", "Al", "Al", "N", "N", "N", "N", "N", "N", "N", "N", "Ga", "Ga", "Ga", "Ga", "Ga", "Ga", "Ga", "Ga", "N", "N", "N", "N", "N", "N", "N", "N", "Al", "Al", "Al", "Al", "Al", "Al", "Al", "Al", "N", "N", "N", "N", "N", "N", "N", "N", "Ga", "Ga", "Ga", "Ga", "Ga", "Ga", "Ga", "Ga", "N", "N", "N", "N", "N", "N", "N", "N", "Al", "Al", "Al", "Al", "Al", "Al", "Al", "Al", "N", "N", "N", "N", "N", "N", "N", "N", "Ga", "Ga", "Ga", "Ga", "Ga", "Ga", "Ga", "Ga", "N", "N", "N", "N", "N", "N", "N", "N", "Al", "Al", "Al", "Al", "Al", "Al", "Al", "Al", "N", "N", "N", "N", "N", "N", "N", "N", "Ga", "Ga", "Ga", "Ga", "Ga", "Ga", "Ga", "Ga", "N", "N", "N", "N", "N", "N", "N", "N", "Al", "Al", "Al", "Al", "Al", "Al", "Al", "Al", "N", "N", "N", "N", "N", "N", "N", "N", "B", "B", "B", "B", "Pd", "Pd", "Pd", "Pd", "Pd", "Pd", "Pd", "Pd", "B", "B", "Pd", "Pd", "Pd", "Pd", "B", "B", "Pd", "Pd", "Pd", "Pd", "B", "B", "Pd", "Pd", "Pd", "Pd", "B", "B", "Pd", "Pd", "Pd", "Pd", "B", "B", "Pd", "Pd", "Pd", "Pd", "B", "B", "Pd", "Pd", "Pd", "Pd", "B", "B"], "cartesian_positions_angstrom": [[3.814, 2.809, -15.074], [0.653, 2.843, -15.062], [5.319, 8.223, -14.969], [2.171, 8.228, -14.98], [3.751, 5.612, -14.883], [0.606, 5.676, -14.824], [2.193, 0.137, -14.717], [5.336, 0.135, -14.707], [0.615, 9.61, -14.612], [3.76, 9.608, -14.609], [2.246, 2.096, -13.867], [5.392, 2.095, -13.849], [2.156, 3.936, -12.846], [5.303, 3.944, -12.796], [3.729, 5.368, -12.792], [2.169, 6.756, -12.668], [5.33, 6.725, -12.644], [0.342, 9.323, -12.584], [0.64, 1.385, -12.662], [3.481, 9.338, -12.582], [3.779, 1.388, -12.659], [1.592, 8.136, -10.536], [4.742, 8.136, -10.53], [6.264, 5.443, -10.538], [1.568, 2.737, -10.504], [3.123, 5.437, -10.497], [4.717, 2.738, -10.495], [3.157, 10.907, -10.466], [0.012, 10.906, -10.464], [3.16, 9.069, -9.965], [0.014, 9.072, -9.958], [4.732, 0.913, -9.903], [1.586, 0.912, -9.902], [1.546, 6.334, -9.904], [6.289, 3.638, -9.903], [4.696, 6.341, -9.884], [3.14, 3.628, -9.892], [1.566, 6.345, -7.921], [6.29, 3.637, -7.918], [4.715, 6.347, -7.913], [0.009, 9.075, -7.928], [3.155, 9.074, -7.93], [3.144, 3.632, -7.914], [1.576, 0.915, -7.906], [4.722, 0.914, -7.906], [6.294, 10.889, -7.29], [3.148, 10.888, -7.292], [1.58, 8.172, -7.299], [4.725, 8.175, -7.295], [4.719, 2.725, -7.275], [1.57, 2.724, -7.274], [3.14, 5.447, -7.273], [6.287, 5.447, -7.27], [6.291, 5.448, -5.369], [1.577, 8.169, -5.379], [0.003, -0.004, -5.374], [1.573, 2.726, -5.369], [3.145, 5.448, -5.371], [4.722, 8.171, -5.378], [3.148, 10.892, -5.375], [4.72, 2.726, -5.37], [4.717, 6.357, -4.815], [0.003, 9.077, -4.821], [4.719, 0.905, -4.82], [-0.0, 3.632, -4.811], [1.572, 6.357, -4.815], [3.148, 9.077, -4.821], [1.574, 0.905, -4.82], [3.145, 3.632, -4.812], [4.718, 6.356, -2.846], [0.0, 9.08, -2.846], [4.718, 0.908, -2.846], [0.0, 3.632, -2.846], [1.573, 6.356, -2.846], [3.145, 9.08, -2.846], [1.573, 0.908, -2.846], [3.145, 3.632, -2.846], [6.291, 5.448, -2.178], [1.573, 8.172, -2.178], [0.0, 0.0, -2.178], [1.573, 2.724, -2.178], [3.145, 5.448, -2.178], [4.718, 8.172, -2.178], [3.145, 10.896, -2.178], [4.718, 2.724, -2.178], [6.291, 5.448, -0.286], [1.573, 8.172, -0.286], [0.0, 0.0, -0.286], [1.573, 2.724, -0.286], [3.145, 5.448, -0.286], [4.718, 8.172, -0.286], [3.145, 10.896, -0.286], [4.718, 2.724, -0.286], [4.718, 6.356, 0.286], [0.0, 9.08, 0.286], [4.718, 0.908, 0.286], [0.0, 3.632, 0.286], [1.573, 6.356, 0.286], [3.145, 9.08, 0.286], [1.573, 0.908, 0.286], [3.145, 3.632, 0.286], [4.718, 6.356, 2.252], [0.0, 9.08, 2.252], [4.718, 0.908, 2.252], [0.0, 3.632, 2.252], [1.573, 6.356, 2.252], [3.145, 9.08, 2.252], [1.573, 0.908, 2.252], [3.145, 3.632, 2.252], [6.291, 5.448, 2.919], [1.573, 8.172, 2.919], [0.0, 0.0, 2.919], [1.573, 2.724, 2.919], [3.145, 5.448, 2.919], [4.718, 8.172, 2.919], [3.145, 10.896, 2.919], [4.718, 2.724, 2.919], [6.292, 5.458, 4.807], [1.574, 8.173, 4.817], [0.001, -0.008, 4.808], [1.574, 2.722, 4.801], [3.147, 5.458, 4.807], [4.719, 8.173, 4.817], [3.147, 10.888, 4.808], [4.719, 2.722, 4.801], [4.718, 6.356, 5.396], [0.0, 9.081, 5.404], [4.718, 0.906, 5.39], [0.0, 3.632, 5.375], [1.573, 6.356, 5.396], [3.146, 9.08, 5.404], [1.573, 0.906, 5.39], [3.146, 3.632, 5.375], [0.0, 3.658, 7.311], [3.145, 3.658, 7.311], [4.718, 0.891, 7.336], [1.573, 0.891, 7.336], [1.573, 6.368, 7.364], [4.718, 6.368, 7.364], [0.0, 9.06, 7.378], [3.146, 9.06, 7.378], [1.572, 2.727, 7.984], [4.718, 2.727, 7.984], [-0.0, 5.441, 8.021], [3.145, 5.441, 8.021], [3.145, 0.007, 8.043], [-0.0, 0.007, 8.043], [1.572, 8.171, 8.052], [4.718, 8.171, 8.052], [4.72, 2.758, 9.82], [1.575, 2.758, 9.819], [0.002, 5.547, 9.919], [3.148, 5.547, 9.919], [3.148, 10.815, 9.922], [0.002, 10.815, 9.922], [1.574, 8.152, 9.993], [4.72, 8.152, 9.993], [0.001, 3.644, 10.43], [3.147, 3.644, 10.43], [1.574, 0.946, 10.449], [4.72, 0.946, 10.449], [4.72, 6.33, 10.476], [1.575, 6.33, 10.476], [3.147, 9.067, 10.488], [0.001, 9.067, 10.488], [0.004, 3.52, 11.838], [3.149, 3.52, 11.838], [1.576, 1.103, 11.867], [4.722, 1.103, 11.867], [0.003, 8.703, 12.654], [3.148, 8.702, 12.654], [1.577, 6.06, 12.704], [4.721, 6.06, 12.704], [4.72, 2.963, 13.044], [1.575, 2.963, 13.044], [0.002, 0.556, 13.156], [3.148, 0.556, 13.156], [4.721, 7.819, 13.695], [1.575, 7.819, 13.695], [4.72, 9.684, 14.952], [1.574, 9.684, 14.952], [3.148, 4.402, 14.859], [0.003, 4.402, 14.86], [0.001, 0.126, 15.294], [3.146, 0.126, 15.293], [0.003, 7.191, 15.018], [3.149, 7.191, 15.018], [4.72, 1.536, 15.471], [1.575, 1.535, 15.472], [4.72, 3.646, 15.999], [1.575, 3.646, 15.999], [4.717, 5.546, 17.045], [1.572, 5.546, 17.046], [-0.002, 10.855, 17.378], [3.146, 10.853, 17.377], [-0.003, 6.941, 17.164], [3.143, 6.945, 17.16], [0.003, 2.988, 17.325], [3.148, 2.987, 17.324], [4.718, 8.324, 17.427], [1.567, 8.324, 17.426], [4.715, 10.136, 18.597], [1.568, 10.136, 18.592], [4.723, 1.25, 19.421], [1.578, 1.246, 19.418], [-0.012, 6.64, 19.33], [3.134, 6.65, 19.312], [0.003, 2.67, 19.423], [3.146, 2.66, 19.426], [-0.003, 9.465, 19.787], [3.139, 9.468, 19.786], [4.714, 4.075, 19.525], [1.58, 4.077, 19.527], [4.677, 5.964, 20.568], [1.578, 5.968, 20.566]]}, "structure_relaxed_in_r2scan": {"lattice_angstrom": [[6.291, 0.0, 0.0], [0.0, 10.896, 0.0], [2.6, -0.4, 36.583]], "species": ["Pd", "Pd", "Pd", "Pd", "Pd", "Pd", "Pd", "Pd", "B", "B", "B", "B", "Pd", "Pd", "B", "Pd", "Pd", "Pd", "Pd", "Pd", "Pd", "Al", "Al", "Al", "Al", "Al", "Al", "Al", "Al", "N", "N", "N", "N", "N", "N", "N", "N", "Ga", "Ga", "Ga", "Ga", "Ga", "Ga", "Ga", "Ga", "N", "N", "N", "N", "N", "N", "N", "N", "Al", "Al", "Al", "Al", "Al", "Al", "Al", "Al", "N", "N", "N", "N", "N", "N", "N", "N", "Ga", "Ga", "Ga", "Ga", "Ga", "Ga", "Ga", "Ga", "N", "N", "N", "N", "N", "N", "N", "N", "Al", "Al", "Al", "Al", "Al", "Al", "Al", "Al", "N", "N", "N", "N", "N", "N", "N", "N", "Ga", "Ga", "Ga", "Ga", "Ga", "Ga", "Ga", "Ga", "N", "N", "N", "N", "N", "N", "N", "N", "Al", "Al", "Al", "Al", "Al", "Al", "Al", "Al", "N", "N", "N", "N", "N", "N", "N", "N", "Ga", "Ga", "Ga", "Ga", "Ga", "Ga", "Ga", "Ga", "N", "N", "N", "N", "N", "N", "N", "N", "Al", "Al", "Al", "Al", "Al", "Al", "Al", "Al", "N", "N", "N", "N", "N", "N", "N", "N", "B", "B", "B", "B", "Pd", "Pd", "Pd", "Pd", "Pd", "Pd", "Pd", "Pd", "B", "B", "Pd", "Pd", "Pd", "Pd", "B", "B", "Pd", "Pd", "Pd", "Pd", "B", "B", "Pd", "Pd", "Pd", "Pd", "B", "B", "Pd", "Pd", "Pd", "Pd", "B", "B", "Pd", "Pd", "Pd", "Pd", "B", "B", "Pd", "Pd", "Pd", "Pd", "B", "B"], "cartesian_positions_angstrom": [[3.714, 2.808, -15.088], [0.567, 2.863, -15.077], [5.244, 8.222, -14.986], [2.102, 8.228, -14.996], [3.668, 5.63, -14.878], [0.529, 5.704, -14.835], [2.12, 0.153, -14.779], [5.262, 0.15, -14.777], [0.542, 9.619, -14.668], [3.686, 9.619, -14.661], [2.148, 2.108, -13.864], [5.294, 2.112, -13.864], [2.074, 3.941, -12.859], [5.219, 3.952, -12.826], [3.652, 5.407, -12.771], [2.052, 6.767, -12.696], [5.294, 6.727, -12.671], [0.324, 9.324, -12.648], [0.544, 1.355, -12.706], [3.465, 9.319, -12.636], [3.693, 1.326, -12.702], [1.604, 8.126, -10.559], [4.761, 8.126, -10.547], [6.264, 5.449, -10.554], [1.575, 2.731, -10.533], [3.139, 5.432, -10.506], [4.73, 2.733, -10.522], [3.177, 10.911, -10.48], [0.033, 10.918, -10.492], [3.175, 9.067, -9.965], [0.031, 9.076, -9.959], [4.754, 0.91, -9.894], [1.609, 0.909, -9.893], [1.553, 6.328, -9.896], [6.301, 3.637, -9.907], [4.702, 6.342, -9.864], [3.154, 3.617, -9.895], [1.571, 6.343, -7.937], [6.297, 3.639, -7.941], [4.722, 6.348, -7.922], [0.019, 9.077, -7.955], [3.165, 9.073, -7.956], [3.15, 3.63, -7.937], [1.587, 0.916, -7.925], [4.733, 0.916, -7.924], [6.306, 10.889, -7.287], [3.16, 10.887, -7.289], [1.59, 8.172, -7.298], [4.736, 8.179, -7.29], [4.726, 2.727, -7.271], [1.576, 2.726, -7.27], [3.145, 5.445, -7.267], [6.294, 5.446, -7.261], [6.294, 5.448, -5.373], [1.581, 8.172, -5.389], [0.008, -0.002, -5.384], [1.576, 2.726, -5.377], [3.147, 5.448, -5.377], [4.726, 8.174, -5.386], [3.153, 10.893, -5.384], [4.723, 2.727, -5.378], [4.721, 6.36, -4.81], [0.008, 9.08, -4.815], [4.725, 0.907, -4.814], [0.004, 3.633, -4.804], [1.576, 6.361, -4.809], [3.152, 9.08, -4.815], [1.58, 0.907, -4.814], [3.149, 3.632, -4.806], [4.718, 6.356, -2.846], [0.0, 9.08, -2.846], [4.718, 0.908, -2.846], [0.0, 3.632, -2.846], [1.573, 6.356, -2.846], [3.145, 9.08, -2.846], [1.573, 0.908, -2.846], [3.145, 3.632, -2.846], [6.291, 5.448, -2.178], [1.573, 8.172, -2.178], [0.0, 0.0, -2.178], [1.573, 2.724, -2.178], [3.145, 5.448, -2.178], [4.718, 8.172, -2.178], [3.145, 10.896, -2.178], [4.718, 2.724, -2.178], [6.291, 5.448, -0.286], [1.573, 8.172, -0.286], [0.0, 0.0, -0.286], [1.573, 2.724, -0.286], [3.145, 5.448, -0.286], [4.718, 8.172, -0.286], [3.145, 10.896, -0.286], [4.718, 2.724, -0.286], [4.718, 6.356, 0.286], [0.0, 9.08, 0.286], [4.718, 0.908, 0.286], [0.0, 3.632, 0.286], [1.573, 6.356, 0.286], [3.145, 9.08, 0.286], [1.573, 0.908, 0.286], [3.145, 3.632, 0.286], [4.718, 6.356, 2.252], [0.0, 9.08, 2.252], [4.718, 0.908, 2.252], [0.0, 3.632, 2.252], [1.573, 6.356, 2.252], [3.145, 9.08, 2.252], [1.573, 0.908, 2.252], [3.145, 3.632, 2.252], [6.291, 5.448, 2.919], [1.573, 8.172, 2.919], [0.0, 0.0, 2.919], [1.573, 2.724, 2.919], [3.145, 5.448, 2.919], [4.718, 8.172, 2.919], [3.145, 10.896, 2.919], [4.718, 2.724, 2.919], [6.291, 5.466, 4.813], [1.573, 8.187, 4.817], [-0.0, 0.008, 4.817], [1.573, 2.734, 4.809], [3.145, 5.466, 4.813], [4.718, 8.187, 4.817], [3.145, 10.904, 4.817], [4.718, 2.734, 4.809], [4.718, 6.372, 5.378], [-0.0, 9.098, 5.393], [4.718, 0.924, 5.398], [-0.0, 3.641, 5.383], [1.573, 6.372, 5.378], [3.145, 9.098, 5.393], [1.573, 0.924, 5.397], [3.145, 3.641, 5.383], [-0.0, 3.67, 7.334], [3.145, 3.67, 7.334], [4.718, 0.932, 7.355], [1.573, 0.932, 7.355], [1.573, 6.389, 7.346], [4.718, 6.389, 7.347], [-0.0, 9.089, 7.367], [3.145, 9.089, 7.368], [1.572, 2.758, 8.029], [4.718, 2.758, 8.029], [-0.0, 5.469, 7.979], [3.145, 5.469, 7.98], [3.145, 0.032, 8.028], [-0.0, 0.032, 8.028], [1.572, 8.195, 8.018], [4.718, 8.195, 8.018], [4.717, 2.83, 9.896], [1.572, 2.83, 9.897], [-0.0, 5.58, 9.878], [3.145, 5.579, 9.879], [3.145, 10.839, 9.909], [-0.0, 10.84, 9.909], [1.573, 8.173, 9.961], [4.718, 8.173, 9.961], [-0.001, 3.726, 10.494], [3.144, 3.725, 10.494], [1.573, 0.966, 10.442], [4.718, 0.966, 10.441], [4.718, 6.36, 10.417], [1.572, 6.361, 10.417], [3.145, 9.089, 10.456], [-0.0, 9.09, 10.458], [-0.004, 3.969, 11.946], [3.148, 3.959, 11.948], [1.577, 1.071, 11.855], [4.711, 1.075, 11.853], [-0.001, 8.527, 12.589], [3.142, 8.529, 12.589], [1.574, 5.595, 12.617], [4.716, 5.591, 12.614], [4.719, 2.858, 12.999], [1.567, 2.859, 12.994], [-0.002, 0.441, 13.088], [3.144, 0.44, 13.095], [4.714, 7.61, 13.606], [1.571, 7.611, 13.61], [4.716, 9.554, 14.852], [1.572, 9.553, 14.858], [3.14, 4.258, 14.818], [-0.004, 4.254, 14.822], [-0.001, -0.004, 15.202], [3.144, -0.011, 15.213], [-0.004, 7.061, 14.928], [3.143, 7.058, 14.929], [4.716, 1.41, 15.442], [1.571, 1.412, 15.434], [4.713, 3.533, 15.98], [1.568, 3.533, 15.98], [4.711, 5.481, 16.947], [1.569, 5.48, 16.947], [0.001, 10.763, 17.29], [3.144, 10.774, 17.3], [-0.004, 6.874, 17.108], [3.141, 6.881, 17.111], [-0.003, 2.903, 17.282], [3.14, 2.898, 17.281], [4.716, 8.246, 17.392], [1.567, 8.245, 17.4], [4.718, 10.091, 18.52], [1.572, 10.093, 18.523], [4.723, 1.216, 19.336], [1.572, 1.216, 19.344], [-0.009, 6.562, 19.25], [3.134, 6.568, 19.251], [-0.001, 2.639, 19.388], [3.146, 2.621, 19.398], [-0.001, 9.424, 19.72], [3.146, 9.416, 19.717], [4.708, 4.041, 19.478], [1.578, 4.041, 19.486], [4.695, 5.946, 20.518], [1.57, 5.948, 20.52]]}}, {"contact_face": "(120)", "contact_strains_percent": [1.5, -0.0], "area_angstrom2": 68.5, "formula": "Al40B24Ga32N72Pd48", "electron_barrier_eV": 2.1, "hole_barrier_eV": 2.09, "interface_energy_J_per_m2": 1.68, "rough_electron_barrier_at_the_opposite_face_eV": 1.65, "k_mesh": [4, 4, 1], "largest_force_eV_per_angstrom": 0.082, "relaxation_settled": true, "thickest_mixed_layer_angstrom": 0.0, "contact_atoms": 72, "contact_atoms_over_3.6_angstrom_from_the_semiconductors": 48, "structure_from_the_learned_potential": {"lattice_angstrom": [[6.291, 0.0, 0.0], [0.0, 10.896, 0.0], [0.235, -5.774, 36.725]], "species": ["Pd", "Pd", "Pd", "Pd", "Pd", "Pd", "Pd", "Pd", "B", "B", "B", "B", "Pd", "Pd", "B", "B", "Pd", "Pd", "Pd", "Pd", "Pd", "Pd", "Al", "Al", "Al", "Al", "Al", "Al", "Al", "Al", "N", "N", "N", "N", "N", "N", "N", "N", "Ga", "Ga", "Ga", "Ga", "Ga", "Ga", "Ga", "Ga", "N", "N", "N", "N", "N", "N", "N", "N", "Al", "Al", "Al", "Al", "Al", "Al", "Al", "Al", "N", "N", "N", "N", "N", "N", "N", "N", "Ga", "Ga", "Ga", "Ga", "Ga", "Ga", "Ga", "Ga", "N", "N", "N", "N", "N", "N", "N", "N", "Al", "Al", "Al", "Al", "Al", "Al", "Al", "Al", "N", "N", "N", "N", "N", "N", "N", "N", "Ga", "Ga", "Ga", "Ga", "Ga", "Ga", "Ga", "Ga", "N", "N", "N", "N", "N", "N", "N", "N", "Al", "Al", "Al", "Al", "Al", "Al", "Al", "Al", "N", "N", "N", "N", "N", "N", "N", "N", "Ga", "Ga", "Ga", "Ga", "Ga", "Ga", "Ga", "Ga", "N", "N", "N", "N", "N", "N", "N", "N", "Al", "Al", "Al", "Al", "Al", "Al", "Al", "Al", "N", "N", "N", "N", "N", "N", "N", "N", "B", "B", "B", "B", "Pd", "Pd", "Pd", "Pd", "Pd", "Pd", "Pd", "Pd", "B", "B", "Pd", "Pd", "Pd", "Pd", "B", "B", "Pd", "Pd", "Pd", "Pd", "B", "B", "Pd", "Pd", "Pd", "Pd", "B", "B", "Pd", "Pd", "Pd", "Pd", "B", "B", "Pd", "Pd", "Pd", "Pd", "B", "B", "Pd", "Pd", "Pd", "Pd", "B", "B"], "cartesian_positions_angstrom": [[4.482, 7.782, -15.143], [1.336, 7.782, -15.143], [6.072, 2.395, -15.017], [2.927, 2.395, -15.017], [4.475, 4.945, -14.967], [1.33, 4.945, -14.967], [2.926, 10.487, -14.811], [6.071, 10.487, -14.811], [1.351, 1.024, -14.691], [4.496, 1.024, -14.691], [2.906, 8.536, -13.942], [6.052, 8.536, -13.942], [2.894, 6.629, -12.9], [6.039, 6.629, -12.9], [4.452, 5.208, -12.846], [1.306, 5.208, -12.846], [4.484, 9.215, -12.742], [1.338, 9.215, -12.742], [1.455, 1.141, -12.617], [4.6, 1.141, -12.617], [6.005, 3.85, -12.66], [2.86, 3.85, -12.66], [0.001, 10.871, -10.602], [3.147, 10.871, -10.602], [1.583, 2.762, -10.503], [4.728, 2.762, -10.503], [-0.012, 5.451, -10.477], [3.133, 5.451, -10.477], [4.726, 8.141, -10.463], [1.581, 8.141, -10.463], [4.722, 0.909, -9.997], [1.577, 0.909, -9.997], [0.004, 9.074, -9.92], [3.15, 9.074, -9.92], [0.014, 3.637, -9.875], [3.159, 3.637, -9.875], [4.71, 6.342, -9.873], [1.565, 6.342, -9.873], [4.719, 0.907, -7.957], [1.574, 0.907, -7.957], [6.293, 9.082, -7.925], [3.148, 9.082, -7.925], [3.15, 3.631, -7.894], [6.296, 3.631, -7.894], [4.716, 6.351, -7.895], [1.57, 6.351, -7.895], [6.292, 0.007, -7.312], [3.146, 0.007, -7.312], [4.722, 2.71, -7.286], [1.577, 2.71, -7.286], [1.574, 8.176, -7.283], [4.72, 8.176, -7.283], [6.289, 5.445, -7.261], [3.143, 5.445, -7.261], [6.292, 5.447, -5.36], [1.574, 8.175, -5.374], [0.002, 0.002, -5.387], [1.575, 2.716, -5.374], [3.146, 5.447, -5.36], [4.72, 8.175, -5.374], [3.147, 10.898, -5.387], [4.721, 2.716, -5.374], [4.718, 6.358, -4.812], [0.001, 9.083, -4.822], [4.719, 0.902, -4.823], [0.002, 3.626, -4.818], [1.573, 6.358, -4.812], [3.146, 9.083, -4.822], [1.574, 0.902, -4.823], [3.147, 3.626, -4.818], [4.718, 6.356, -2.846], [0.0, 9.08, -2.846], [4.718, 0.908, -2.846], [0.0, 3.632, -2.846], [1.573, 6.356, -2.846], [3.145, 9.08, -2.846], [1.573, 0.908, -2.846], [3.145, 3.632, -2.846], [6.291, 5.448, -2.178], [1.573, 8.172, -2.178], [0.0, 0.0, -2.178], [1.573, 2.724, -2.178], [3.145, 5.448, -2.178], [4.718, 8.172, -2.178], [3.145, 10.896, -2.178], [4.718, 2.724, -2.178], [6.291, 5.448, -0.286], [1.573, 8.172, -0.286], [0.0, 0.0, -0.286], [1.573, 2.724, -0.286], [3.145, 5.448, -0.286], [4.718, 8.172, -0.286], [3.145, 10.896, -0.286], [4.718, 2.724, -0.286], [4.718, 6.356, 0.286], [0.0, 9.08, 0.286], [4.718, 0.908, 0.286], [0.0, 3.632, 0.286], [1.573, 6.356, 0.286], [3.145, 9.08, 0.286], [1.573, 0.908, 0.286], [3.145, 3.632, 0.286], [4.718, 6.356, 2.252], [0.0, 9.08, 2.252], [4.718, 0.908, 2.252], [0.0, 3.632, 2.252], [1.573, 6.356, 2.252], [3.145, 9.08, 2.252], [1.573, 0.908, 2.252], [3.145, 3.632, 2.252], [6.291, 5.448, 2.919], [1.573, 8.172, 2.919], [0.0, 0.0, 2.919], [1.573, 2.724, 2.919], [3.145, 5.448, 2.919], [4.718, 8.172, 2.919], [3.145, 10.896, 2.919], [4.718, 2.724, 2.919], [6.292, 5.46, 4.812], [1.574, 8.171, 4.819], [0.001, -0.011, 4.803], [1.574, 2.726, 4.798], [3.147, 5.461, 4.812], [4.719, 8.171, 4.819], [3.147, 10.885, 4.803], [4.719, 2.726, 4.798], [4.719, 6.355, 5.412], [0.0, 9.078, 5.403], [4.718, 0.908, 5.374], [0.0, 3.634, 5.377], [1.573, 6.355, 5.412], [3.146, 9.078, 5.403], [1.573, 0.908, 5.374], [3.146, 3.634, 5.377], [4.718, 0.894, 7.311], [1.573, 0.894, 7.31], [0.0, 3.662, 7.313], [3.146, 3.662, 7.313], [3.146, 9.055, 7.374], [0.0, 9.055, 7.375], [4.719, 6.369, 7.388], [1.573, 6.37, 7.388], [-0.0, 0.012, 8.008], [3.145, 0.011, 8.008], [1.572, 2.724, 7.978], [4.718, 2.724, 7.977], [1.572, 8.177, 8.063], [4.718, 8.176, 8.063], [0.0, 5.436, 8.052], [3.145, 5.436, 8.052], [1.574, 2.732, 9.808], [4.72, 2.732, 9.808], [0.002, 10.818, 9.876], [3.148, 10.818, 9.876], [0.002, 5.53, 9.957], [3.148, 5.53, 9.957], [1.574, 8.188, 10.018], [4.72, 8.188, 10.018], [6.292, 3.594, 10.455], [3.146, 3.594, 10.455], [0.001, 9.104, 10.495], [3.146, 9.104, 10.495], [1.574, 0.914, 10.432], [4.719, 0.915, 10.432], [4.72, 6.353, 10.492], [1.574, 6.352, 10.492], [0.005, 3.406, 11.875], [3.15, 3.406, 11.875], [1.576, 1.022, 11.842], [4.722, 1.022, 11.842], [6.283, 9.294, 12.735], [3.138, 9.295, 12.735], [4.722, 6.662, 12.666], [1.577, 6.662, 12.666], [1.576, 3.885, 13.176], [4.722, 3.885, 13.176], [3.149, 1.504, 13.074], [0.003, 1.504, 13.074], [3.148, 7.53, 13.716], [6.294, 7.53, 13.716], [0.005, 5.666, 14.956], [3.15, 5.666, 14.956], [4.723, 0.058, 14.872], [1.578, 0.058, 14.872], [4.721, 4.338, 15.323], [1.576, 4.338, 15.323], [4.721, 8.165, 15.032], [1.576, 8.165, 15.032], [6.293, 2.928, 15.512], [3.148, 2.928, 15.512], [0.004, 0.812, 16.014], [3.149, 0.812, 16.015], [0.003, 9.798, 17.05], [3.148, 9.798, 17.05], [4.724, 4.493, 17.416], [1.579, 4.493, 17.416], [4.719, 8.399, 17.163], [1.573, 8.399, 17.163], [4.721, 1.453, 17.35], [1.575, 1.454, 17.35], [6.292, 7.016, 17.439], [3.147, 7.016, 17.439], [0.008, 5.214, 18.631], [3.153, 5.214, 18.631], [0.004, 3.199, 19.454], [3.149, 3.199, 19.454], [4.717, 8.697, 19.318], [1.571, 8.697, 19.318], [4.717, 1.783, 19.455], [1.572, 1.783, 19.455], [4.728, 5.903, 19.816], [1.582, 5.903, 19.816], [6.289, 0.367, 19.548], [3.144, 0.367, 19.548], [-0.004, 9.345, 20.549], [3.142, 9.345, 20.549]]}, "structure_relaxed_in_r2scan": {"lattice_angstrom": [[6.291, 0.0, 0.0], [0.0, 10.896, 0.0], [0.198, -5.67, 36.708]], "species": ["Pd", "Pd", "Pd", "Pd", "Pd", "Pd", "Pd", "Pd", "B", "B", "B", "B", "Pd", "Pd", "B", "B", "Pd", "Pd", "Pd", "Pd", "Pd", "Pd", "Al", "Al", "Al", "Al", "Al", "Al", "Al", "Al", "N", "N", "N", "N", "N", "N", "N", "N", "Ga", "Ga", "Ga", "Ga", "Ga", "Ga", "Ga", "Ga", "N", "N", "N", "N", "N", "N", "N", "N", "Al", "Al", "Al", "Al", "Al", "Al", "Al", "Al", "N", "N", "N", "N", "N", "N", "N", "N", "Ga", "Ga", "Ga", "Ga", "Ga", "Ga", "Ga", "Ga", "N", "N", "N", "N", "N", "N", "N", "N", "Al", "Al", "Al", "Al", "Al", "Al", "Al", "Al", "N", "N", "N", "N", "N", "N", "N", "N", "Ga", "Ga", "Ga", "Ga", "Ga", "Ga", "Ga", "Ga", "N", "N", "N", "N", "N", "N", "N", "N", "Al", "Al", "Al", "Al", "Al", "Al", "Al", "Al", "N", "N", "N", "N", "N", "N", "N", "N", "Ga", "Ga", "Ga", "Ga", "Ga", "Ga", "Ga", "Ga", "N", "N", "N", "N", "N", "N", "N", "N", "Al", "Al", "Al", "Al", "Al", "Al", "Al", "Al", "N", "N", "N", "N", "N", "N", "N", "N", "B", "B", "B", "B", "Pd", "Pd", "Pd", "Pd", "Pd", "Pd", "Pd", "Pd", "B", "B", "Pd", "Pd", "Pd", "Pd", "B", "B", "Pd", "Pd", "Pd", "Pd", "B", "B", "Pd", "Pd", "Pd", "Pd", "B", "B", "Pd", "Pd", "Pd", "Pd", "B", "B", "Pd", "Pd", "Pd", "Pd", "B", "B", "Pd", "Pd", "Pd", "Pd", "B", "B"], "cartesian_positions_angstrom": [[4.525, 7.768, -15.157], [1.38, 7.768, -15.157], [6.101, 2.378, -15.017], [2.955, 2.378, -15.017], [4.508, 4.929, -14.975], [1.362, 4.929, -14.975], [2.959, 10.447, -14.9], [6.104, 10.447, -14.9], [1.384, 0.978, -14.747], [4.529, 0.978, -14.747], [2.953, 8.516, -13.948], [6.099, 8.516, -13.948], [2.941, 6.63, -12.903], [6.087, 6.63, -12.903], [4.497, 5.206, -12.857], [1.351, 5.206, -12.857], [4.531, 9.26, -12.777], [1.386, 9.26, -12.777], [1.455, 1.141, -12.695], [4.601, 1.141, -12.695], [6.046, 3.839, -12.704], [2.901, 3.839, -12.704], [-0.003, 10.841, -10.625], [3.143, 10.841, -10.625], [1.584, 2.76, -10.53], [4.73, 2.76, -10.53], [-0.008, 5.456, -10.476], [3.137, 5.456, -10.476], [4.712, 8.162, -10.489], [1.566, 8.162, -10.489], [4.719, 0.905, -10.003], [1.574, 0.905, -10.003], [-0.008, 9.064, -9.887], [3.137, 9.064, -9.887], [0.014, 3.638, -9.874], [3.16, 3.638, -9.874], [4.71, 6.352, -9.878], [1.565, 6.352, -9.878], [4.717, 0.907, -7.991], [1.572, 0.907, -7.991], [6.289, 9.08, -7.933], [3.143, 9.08, -7.933], [3.149, 3.63, -7.916], [6.294, 3.63, -7.916], [4.715, 6.357, -7.915], [1.57, 6.357, -7.915], [6.29, 0.012, -7.306], [3.145, 0.012, -7.306], [4.721, 2.709, -7.283], [1.576, 2.709, -7.283], [1.571, 8.175, -7.265], [4.716, 8.175, -7.265], [6.288, 5.446, -7.26], [3.143, 5.446, -7.26], [6.29, 5.448, -5.37], [1.572, 8.176, -5.375], [-0.0, 0.006, -5.397], [1.574, 2.717, -5.384], [3.145, 5.448, -5.37], [4.717, 8.176, -5.375], [3.145, 10.902, -5.397], [4.719, 2.717, -5.384], [4.717, 6.359, -4.802], [-0.001, 9.088, -4.81], [4.718, 0.906, -4.813], [0.001, 3.628, -4.81], [1.572, 6.359, -4.802], [3.145, 9.088, -4.81], [1.573, 0.906, -4.813], [3.146, 3.628, -4.81], [4.718, 6.356, -2.846], [0.0, 9.08, -2.846], [4.718, 0.908, -2.846], [0.0, 3.632, -2.846], [1.573, 6.356, -2.846], [3.145, 9.08, -2.846], [1.573, 0.908, -2.846], [3.145, 3.632, -2.846], [6.291, 5.448, -2.178], [1.573, 8.172, -2.178], [0.0, 0.0, -2.178], [1.573, 2.724, -2.178], [3.145, 5.448, -2.178], [4.718, 8.172, -2.178], [3.145, 10.896, -2.178], [4.718, 2.724, -2.178], [6.291, 5.448, -0.286], [1.573, 8.172, -0.286], [0.0, 0.0, -0.286], [1.573, 2.724, -0.286], [3.145, 5.448, -0.286], [4.718, 8.172, -0.286], [3.145, 10.896, -0.286], [4.718, 2.724, -0.286], [4.718, 6.356, 0.286], [0.0, 9.08, 0.286], [4.718, 0.908, 0.286], [0.0, 3.632, 0.286], [1.573, 6.356, 0.286], [3.145, 9.08, 0.286], [1.573, 0.908, 0.286], [3.145, 3.632, 0.286], [4.718, 6.356, 2.252], [0.0, 9.08, 2.252], [4.718, 0.908, 2.252], [0.0, 3.632, 2.252], [1.573, 6.356, 2.252], [3.145, 9.08, 2.252], [1.573, 0.908, 2.252], [3.145, 3.632, 2.252], [6.291, 5.448, 2.919], [1.573, 8.172, 2.919], [0.0, 0.0, 2.919], [1.573, 2.724, 2.919], [3.145, 5.448, 2.919], [4.718, 8.172, 2.919], [3.145, 10.896, 2.919], [4.718, 2.724, 2.919], [6.291, 5.452, 4.819], [1.573, 8.168, 4.821], [0.0, -0.012, 4.808], [1.573, 2.723, 4.807], [3.146, 5.452, 4.819], [4.718, 8.168, 4.821], [3.146, 10.884, 4.808], [4.718, 2.722, 4.807], [4.718, 6.35, 5.397], [0.0, 9.077, 5.387], [4.718, 0.907, 5.367], [0.0, 3.628, 5.388], [1.573, 6.35, 5.397], [3.146, 9.077, 5.387], [1.573, 0.907, 5.367], [3.146, 3.628, 5.388], [4.718, 0.891, 7.31], [1.573, 0.891, 7.31], [0.0, 3.641, 7.342], [3.146, 3.641, 7.342], [3.146, 9.052, 7.364], [0.0, 9.052, 7.364], [4.718, 6.354, 7.379], [1.573, 6.355, 7.379], [0.0, 0.008, 7.978], [3.145, 0.008, 7.978], [1.573, 2.705, 8.002], [4.718, 2.705, 8.001], [1.573, 8.165, 8.021], [4.718, 8.165, 8.021], [0.0, 5.429, 8.035], [3.146, 5.429, 8.035], [1.573, 2.666, 9.854], [4.718, 2.666, 9.854], [-0.0, 10.804, 9.854], [3.145, 10.804, 9.854], [0.001, 5.529, 9.947], [3.146, 5.529, 9.947], [1.573, 8.182, 9.977], [4.718, 8.182, 9.977], [6.291, 3.59, 10.445], [3.146, 3.59, 10.445], [0.0, 9.084, 10.427], [3.146, 9.084, 10.427], [1.573, 0.858, 10.459], [4.718, 0.858, 10.459], [4.719, 6.355, 10.471], [1.573, 6.354, 10.471], [-0.0, 3.464, 11.86], [3.145, 3.464, 11.86], [1.572, 0.643, 11.916], [4.717, 0.644, 11.916], [6.291, 9.855, 12.63], [3.146, 9.855, 12.63], [4.721, 6.914, 12.605], [1.575, 6.914, 12.605], [1.573, 4.098, 13.102], [4.718, 4.098, 13.102], [3.145, 1.683, 13.01], [-0.001, 1.683, 13.01], [3.148, 7.842, 13.608], [6.294, 7.842, 13.608], [0.001, 5.868, 14.848], [3.146, 5.868, 14.848], [4.716, 0.295, 14.854], [1.571, 0.295, 14.854], [4.72, 4.533, 15.228], [1.575, 4.533, 15.228], [4.721, 8.388, 14.94], [1.576, 8.388, 14.94], [6.293, 3.113, 15.453], [3.147, 3.113, 15.453], [-0.002, 1.0, 16.021], [3.144, 1.0, 16.021], [0.0, 9.941, 16.989], [3.146, 9.941, 16.989], [4.722, 4.642, 17.328], [1.576, 4.642, 17.328], [4.72, 8.539, 17.107], [1.575, 8.539, 17.107], [4.717, 1.628, 17.325], [1.572, 1.628, 17.325], [6.294, 7.161, 17.4], [3.149, 7.161, 17.4], [0.005, 5.33, 18.544], [3.15, 5.33, 18.544], [0.002, 3.308, 19.39], [3.147, 3.308, 19.39], [4.715, 8.828, 19.262], [1.57, 8.828, 19.262], [4.718, 1.886, 19.437], [1.573, 1.886, 19.437], [4.724, 6.014, 19.754], [1.579, 6.014, 19.754], [6.289, 0.477, 19.526], [3.144, 0.477, 19.526], [-0.006, 9.44, 20.521], [3.139, 9.44, 20.521]]}}, {"contact_face": "(100)", "contact_strains_percent": [6.1, -0.0], "area_angstrom2": 34.3, "formula": "Al20B12Ga16N36Pd28", "electron_barrier_eV": 3.64, "hole_barrier_eV": 0.54, "interface_energy_J_per_m2": 2.01, "rough_electron_barrier_at_the_opposite_face_eV": 1.48, "k_mesh": [6, 6, 1], "largest_force_eV_per_angstrom": 0.113, "relaxation_settled": true, "thickest_mixed_layer_angstrom": 0.0, "contact_atoms": 40, "contact_atoms_over_3.6_angstrom_from_the_semiconductors": 28, "structure_from_the_learned_potential": {"lattice_angstrom": [[6.291, 0.0, 0.0], [3.145, 5.448, 0.0], [0.043, 0.027, 38.53]], "species": ["Pd", "Pd", "Pd", "Pd", "B", "B", "Pd", "Pd", "Pd", "Pd", "Al", "Al", "Al", "Al", "N", "N", "N", "N", "Ga", "Ga", "Ga", "Ga", "N", "N", "N", "N", "Al", "Al", "Al", "Al", "N", "N", "N", "N", "Ga", "Ga", "Ga", "Ga", "N", "N", "N", "N", "Al", "Al", "Al", "Al", "N", "N", "N", "N", "Ga", "Ga", "Ga", "Ga", "N", "N", "N", "N", "Al", "Al", "Al", "Al", "N", "N", "N", "N", "Ga", "Ga", "Ga", "Ga", "N", "N", "N", "N", "Al", "Al", "Al", "Al", "N", "N", "N", "N", "Pd", "Pd", "Pd", "Pd", "B", "B", "Pd", "Pd", "Pd", "Pd", "B", "B", "Pd", "Pd", "Pd", "Pd", "B", "B", "Pd", "Pd", "Pd", "Pd", "B", "B", "Pd", "Pd", "Pd", "Pd", "B", "B"], "cartesian_positions_angstrom": [[4.671, 4.501, -14.859], [6.244, 1.777, -14.858], [7.794, 4.488, -14.79], [3.075, 1.764, -14.79], [6.296, 5.437, -13.646], [1.578, 2.713, -13.644], [1.487, 0.842, -12.644], [6.205, 3.566, -12.643], [3.159, 3.633, -12.57], [4.73, 0.908, -12.569], [1.579, 2.724, -10.524], [3.152, 0.0, -10.524], [9.429, 5.439, -10.526], [4.711, 2.716, -10.526], [6.296, 3.632, -9.932], [1.578, 0.908, -9.932], [4.716, 0.902, -9.908], [3.143, 3.626, -9.908], [1.574, 0.907, -7.919], [6.292, 3.631, -7.919], [4.718, 0.906, -7.91], [3.145, 3.63, -7.91], [3.144, -0.003, -7.287], [4.72, 2.723, -7.288], [6.293, -0.001, -7.288], [7.862, 2.721, -7.287], [0.002, -0.0, -5.373], [7.864, 2.723, -5.372], [6.291, 5.447, -5.372], [4.72, 2.724, -5.373], [4.718, 0.906, -4.824], [6.291, 3.631, -4.822], [1.573, 0.907, -4.822], [3.146, 3.63, -4.824], [4.718, 0.908, -2.846], [6.291, 3.632, -2.846], [1.573, 0.908, -2.846], [3.145, 3.632, -2.846], [0.0, 0.0, -2.178], [7.864, 2.724, -2.178], [6.291, 5.448, -2.178], [4.718, 2.724, -2.178], [0.0, 0.0, -0.286], [7.864, 2.724, -0.286], [6.291, 5.448, -0.286], [4.718, 2.724, -0.286], [4.718, 0.908, 0.286], [6.291, 3.632, 0.286], [1.573, 0.908, 0.286], [3.145, 3.632, 0.286], [4.718, 0.908, 2.252], [6.291, 3.632, 2.252], [1.573, 0.908, 2.252], [3.145, 3.632, 2.252], [0.0, 0.0, 2.919], [7.864, 2.724, 2.919], [6.291, 5.448, 2.919], [4.718, 2.724, 2.919], [0.001, 0.0, 4.822], [7.865, 2.724, 4.822], [6.292, 5.448, 4.822], [4.719, 2.724, 4.822], [4.718, 0.908, 5.382], [6.292, 3.632, 5.382], [1.573, 0.908, 5.382], [3.145, 3.632, 5.382], [1.574, 0.909, 7.356], [6.292, 3.633, 7.356], [4.719, 0.909, 7.36], [3.146, 3.633, 7.36], [7.863, 2.724, 7.998], [0.002, 0.002, 7.999], [3.144, 0.0, 7.998], [4.72, 2.726, 7.999], [0.003, 0.001, 9.919], [4.721, 2.725, 9.919], [1.574, 2.725, 9.92], [3.147, 0.0, 9.921], [4.719, 0.907, 10.395], [3.146, 3.631, 10.394], [1.576, 0.909, 10.405], [6.294, 3.633, 10.405], [6.337, 3.658, 12.52], [1.616, 0.939, 12.52], [3.158, 3.634, 12.52], [4.73, 0.909, 12.521], [4.788, 2.757, 13.476], [0.07, 0.034, 13.476], [4.665, 4.502, 14.735], [6.237, 1.777, 14.736], [3.159, 1.814, 14.741], [7.877, 4.538, 14.741], [6.288, 5.437, 15.784], [1.57, 2.712, 15.784], [1.642, 0.937, 16.947], [6.36, 3.661, 16.947], [4.75, 0.915, 17.001], [3.178, 3.639, 17.001], [4.742, 2.728, 18.07], [3.17, 5.452, 18.07], [4.694, 4.516, 19.193], [6.267, 1.792, 19.193], [3.13, 1.798, 19.237], [7.848, 4.522, 19.237], [6.305, 5.447, 20.333], [1.587, 2.723, 20.333], [1.63, 0.93, 21.44], [6.348, 3.654, 21.44], [4.77, 0.927, 21.483], [3.197, 3.651, 21.483], [4.732, 2.722, 22.589], [3.159, 5.447, 22.589]]}, "structure_relaxed_in_r2scan": {"lattice_angstrom": [[6.291, 0.0, 0.0], [3.145, 5.448, 0.0], [0.045, 0.026, 38.545]], "species": ["Pd", "Pd", "Pd", "Pd", "B", "B", "Pd", "Pd", "Pd", "Pd", "Al", "Al", "Al", "Al", "N", "N", "N", "N", "Ga", "Ga", "Ga", "Ga", "N", "N", "N", "N", "Al", "Al", "Al", "Al", "N", "N", "N", "N", "Ga", "Ga", "Ga", "Ga", "N", "N", "N", "N", "Al", "Al", "Al", "Al", "N", "N", "N", "N", "Ga", "Ga", "Ga", "Ga", "N", "N", "N", "N", "Al", "Al", "Al", "Al", "N", "N", "N", "N", "Ga", "Ga", "Ga", "Ga", "N", "N", "N", "N", "Al", "Al", "Al", "Al", "N", "N", "N", "N", "Pd", "Pd", "Pd", "Pd", "B", "B", "Pd", "Pd", "Pd", "Pd", "B", "B", "Pd", "Pd", "Pd", "Pd", "B", "B", "Pd", "Pd", "Pd", "Pd", "B", "B", "Pd", "Pd", "Pd", "Pd", "B", "B"], "cartesian_positions_angstrom": [[4.661, 4.497, -14.879], [6.234, 1.773, -14.878], [7.805, 4.497, -14.805], [3.086, 1.773, -14.805], [6.29, 5.438, -13.662], [1.572, 2.714, -13.662], [1.479, 0.844, -12.675], [6.197, 3.568, -12.675], [3.172, 3.641, -12.62], [4.744, 0.917, -12.62], [1.573, 2.725, -10.522], [3.146, 0.001, -10.522], [9.432, 5.446, -10.543], [4.714, 2.722, -10.543], [6.296, 3.636, -9.905], [1.578, 0.912, -9.905], [4.714, 0.906, -9.898], [3.141, 3.63, -9.898], [1.574, 0.909, -7.929], [6.292, 3.633, -7.929], [4.717, 0.908, -7.929], [3.145, 3.632, -7.929], [3.145, -0.0, -7.275], [4.719, 2.724, -7.279], [6.292, 0.0, -7.279], [7.863, 2.724, -7.275], [0.0, 0.0, -5.377], [7.863, 2.724, -5.375], [6.291, 5.448, -5.375], [4.718, 2.724, -5.377], [4.718, 0.908, -4.815], [6.291, 3.632, -4.814], [1.573, 0.908, -4.814], [3.146, 3.632, -4.815], [4.718, 0.908, -2.846], [6.291, 3.632, -2.846], [1.573, 0.908, -2.846], [3.145, 3.632, -2.846], [0.0, 0.0, -2.178], [7.864, 2.724, -2.178], [6.291, 5.448, -2.178], [4.718, 2.724, -2.178], [0.0, 0.0, -0.286], [7.864, 2.724, -0.286], [6.291, 5.448, -0.286], [4.718, 2.724, -0.286], [4.718, 0.908, 0.286], [6.291, 3.632, 0.286], [1.573, 0.908, 0.286], [3.145, 3.632, 0.286], [4.718, 0.908, 2.252], [6.291, 3.632, 2.252], [1.573, 0.908, 2.252], [3.145, 3.632, 2.252], [0.0, 0.0, 2.919], [7.864, 2.724, 2.919], [6.291, 5.448, 2.919], [4.718, 2.724, 2.919], [-0.002, -0.002, 4.824], [7.862, 2.723, 4.823], [6.29, 5.447, 4.823], [4.716, 2.722, 4.824], [4.716, 0.907, 5.38], [6.289, 3.631, 5.376], [1.571, 0.907, 5.376], [3.144, 3.631, 5.38], [1.568, 0.905, 7.351], [6.286, 3.629, 7.351], [4.715, 0.906, 7.358], [3.142, 3.63, 7.358], [7.857, 2.72, 7.995], [-0.002, -0.002, 7.998], [3.139, -0.004, 7.995], [4.716, 2.722, 7.998], [-0.009, -0.007, 9.911], [4.709, 2.717, 9.911], [1.568, 2.72, 9.906], [3.141, -0.004, 9.906], [4.707, 0.9, 10.4], [3.134, 3.624, 10.4], [1.569, 0.905, 10.416], [6.287, 3.628, 10.416], [6.341, 3.656, 12.518], [1.62, 0.937, 12.518], [3.154, 3.631, 12.527], [4.726, 0.906, 12.527], [4.78, 2.754, 13.499], [0.062, 0.03, 13.499], [4.683, 4.514, 14.722], [6.255, 1.789, 14.723], [3.178, 1.828, 14.766], [7.896, 4.551, 14.766], [6.306, 5.449, 15.805], [1.588, 2.725, 15.805], [1.63, 0.933, 16.931], [6.348, 3.658, 16.931], [4.763, 0.925, 17.009], [3.191, 3.649, 17.008], [4.741, 2.728, 18.091], [3.168, 5.452, 18.091], [4.71, 4.526, 19.197], [6.283, 1.802, 19.197], [3.121, 1.793, 19.217], [7.839, 4.517, 19.217], [6.312, 5.451, 20.326], [1.594, 2.727, 20.326], [1.641, 0.938, 21.454], [6.359, 3.662, 21.454], [4.773, 0.93, 21.459], [3.2, 3.654, 21.459], [4.738, 2.726, 22.563], [3.166, 5.45, 22.563]]}}, {"contact_face": "(001)", "contact_strains_percent": [6.1, 0.1], "area_angstrom2": 51.4, "formula": "Al30B17Ga24N54Pd36", "electron_barrier_eV": 1.71, "hole_barrier_eV": 2.48, "interface_energy_J_per_m2": 1.84, "rough_electron_barrier_at_the_opposite_face_eV": 1.38, "k_mesh": [6, 4, 1], "largest_force_eV_per_angstrom": 0.081, "relaxation_settled": true, "thickest_mixed_layer_angstrom": 0.0, "contact_atoms": 53, "contact_atoms_over_3.6_angstrom_from_the_semiconductors": 33, "structure_from_the_learned_potential": {"lattice_angstrom": [[4.718, 2.724, 0.0], [-4.718, 8.172, 0.0], [0.332, 2.979, 36.591]], "species": ["Pd", "Pd", "Pd", "Pd", "B", "B", "B", "B", "Pd", "Pd", "Pd", "Pd", "Pd", "Pd", "Pd", "Pd", "Al", "Al", "Al", "Al", "Al", "Al", "N", "N", "N", "N", "N", "N", "Ga", "Ga", "Ga", "Ga", "Ga", "Ga", "N", "N", "N", "N", "N", "N", "Al", "Al", "Al", "Al", "Al", "Al", "N", "N", "N", "N", "N", "N", "Ga", "Ga", "Ga", "Ga", "Ga", "Ga", "N", "N", "N", "N", "N", "N", "Al", "Al", "Al", "Al", "Al", "Al", "N", "N", "N", "N", "N", "N", "Ga", "Ga", "Ga", "Ga", "Ga", "Ga", "N", "N", "N", "N", "N", "N", "Al", "Al", "Al", "Al", "Al", "Al", "N", "N", "N", "N", "N", "N", "Ga", "Ga", "Ga", "Ga", "Ga", "Ga", "N", "N", "N", "N", "N", "N", "Al", "Al", "Al", "Al", "Al", "Al", "N", "N", "N", "N", "N", "N", "B", "B", "B", "Pd", "Pd", "Pd", "Pd", "Pd", "Pd", "Pd", "Pd", "B", "B", "B", "B", "Pd", "Pd", "Pd", "Pd", "B", "B", "Pd", "Pd", "Pd", "Pd", "B", "B", "Pd", "Pd", "Pd", "Pd", "B", "B", "Pd", "Pd", "Pd", "Pd"], "cartesian_positions_angstrom": [[3.921, 2.554, -15.303], [-0.662, 2.782, -15.289], [-2.888, 6.831, -15.267], [1.413, 6.662, -15.202], [-1.844, 8.787, -15.1], [0.394, 4.697, -15.008], [-0.765, 1.312, -13.768], [-3.096, 5.414, -13.729], [1.42, 1.246, -13.752], [1.81, 4.213, -13.546], [-0.9, 5.391, -13.489], [-0.601, 8.14, -13.517], [3.621, 2.422, -12.539], [-3.129, 7.045, -12.478], [-0.416, 2.859, -12.499], [1.588, 6.666, -12.334], [1.601, 2.707, -10.609], [-0.018, 5.456, -10.592], [-1.566, 8.175, -10.584], [-3.151, 5.489, -10.399], [-4.712, 8.159, -10.406], [3.13, 5.427, -10.38], [0.023, 3.649, -9.978], [-3.135, 9.083, -9.952], [-1.546, 6.365, -9.932], [1.553, 6.344, -9.901], [3.127, 3.624, -9.88], [-0.026, 9.061, -9.866], [-1.56, 6.366, -7.933], [-3.137, 9.082, -7.941], [0.017, 3.637, -7.941], [3.136, 3.619, -7.898], [-0.015, 9.073, -7.89], [1.564, 6.356, -7.887], [-1.563, 2.729, -7.304], [-3.137, 5.453, -7.291], [0.006, 0.003, -7.287], [-0.003, 5.442, -7.285], [1.564, 2.717, -7.281], [-1.584, 8.167, -7.271], [1.577, 8.174, -5.374], [-1.576, 8.171, -5.367], [3.15, 5.449, -5.38], [-0.001, 5.445, -5.37], [0.005, 0.002, -5.375], [1.571, 2.721, -5.371], [0.001, 9.079, -4.822], [-3.146, 9.08, -4.814], [1.574, 6.355, -4.826], [-1.571, 6.354, -4.816], [3.145, 3.632, -4.825], [-0.001, 3.63, -4.818], [0.0, 9.08, -2.846], [-3.145, 9.08, -2.846], [1.573, 6.356, -2.846], [-1.573, 6.356, -2.846], [3.145, 3.632, -2.846], [0.0, 3.632, -2.846], [1.573, 8.172, -2.178], [-1.573, 8.172, -2.178], [3.145, 5.448, -2.178], [0.0, 5.448, -2.178], [0.0, 0.0, -2.178], [1.573, 2.724, -2.178], [1.573, 8.172, -0.286], [-1.573, 8.172, -0.286], [3.145, 5.448, -0.286], [0.0, 5.448, -0.286], [0.0, 0.0, -0.286], [1.573, 2.724, -0.286], [0.0, 9.08, 0.286], [-3.145, 9.08, 0.286], [1.573, 6.356, 0.286], [-1.573, 6.356, 0.286], [3.145, 3.632, 0.286], [0.0, 3.632, 0.286], [0.0, 9.08, 2.252], [-3.145, 9.08, 2.252], [1.573, 6.356, 2.252], [-1.573, 6.356, 2.252], [3.145, 3.632, 2.252], [0.0, 3.632, 2.252], [1.573, 8.172, 2.919], [-1.573, 8.172, 2.919], [3.145, 5.448, 2.919], [0.0, 5.448, 2.919], [0.0, 0.0, 2.919], [1.573, 2.724, 2.919], [1.574, 8.174, 4.805], [-1.572, 8.17, 4.811], [3.147, 5.452, 4.804], [-0.003, 5.449, 4.807], [0.006, -0.0, 4.804], [1.573, 2.722, 4.807], [0.003, 9.079, 5.397], [-3.144, 9.076, 5.395], [1.569, 6.36, 5.392], [-1.577, 6.352, 5.403], [3.151, 3.633, 5.376], [-0.001, 3.635, 5.388], [3.149, 3.631, 7.315], [1.557, 6.363, 7.339], [-0.001, 9.076, 7.348], [0.002, 3.641, 7.342], [-3.132, 9.079, 7.353], [-1.574, 6.354, 7.363], [1.585, 2.736, 7.981], [3.128, 5.445, 7.997], [-1.558, 8.166, 8.027], [0.003, 5.455, 8.031], [-0.004, 10.894, 8.032], [1.561, 8.17, 8.072], [-1.529, 2.75, 9.858], [1.532, 2.712, 9.861], [0.053, 0.046, 9.902], [-1.609, 8.14, 9.92], [-0.049, 5.408, 9.925], [-3.103, 5.478, 9.955], [0.001, 3.607, 10.376], [1.598, 0.934, 10.377], [-1.561, 6.358, 10.501], [3.144, 3.644, 10.499], [1.603, 6.344, 10.539], [-0.028, 9.105, 10.571], [3.144, 3.661, 11.932], [1.546, 6.229, 11.951], [-0.266, 9.263, 11.99], [2.245, 1.529, 12.418], [-0.35, 2.848, 12.456], [-0.387, 5.845, 12.618], [-2.94, 6.806, 12.643], [1.884, 4.255, 13.566], [4.423, 2.993, 13.589], [2.163, 7.012, 13.786], [-0.576, 8.299, 13.866], [-0.362, 4.26, 13.885], [-2.807, 8.354, 13.92], [3.137, 3.595, 15.191], [0.808, 7.668, 15.317], [2.088, 1.671, 15.351], [-0.519, 2.782, 15.341], [-0.206, 5.715, 15.398], [-2.884, 6.885, 15.426], [-0.372, 4.241, 16.856], [-2.76, 8.374, 16.873], [4.45, 2.988, 16.776], [2.117, 7.069, 16.866], [1.853, 4.174, 16.785], [-0.526, 8.268, 16.874], [3.151, 3.577, 18.34], [0.8, 7.674, 18.413], [2.106, 1.633, 18.36], [-0.229, 5.715, 18.346], [-0.539, 2.809, 18.344], [-2.887, 6.905, 18.374], [-0.395, 4.279, 19.832], [-2.742, 8.339, 19.87], [4.463, 2.996, 19.885], [2.077, 7.083, 19.961], [1.856, 4.188, 19.873], [-0.519, 8.271, 19.936]]}, "structure_relaxed_in_r2scan": {"lattice_angstrom": [[4.718, 2.724, 0.0], [-4.718, 8.172, 0.0], [0.363, 2.937, 36.601]], "species": ["Pd", "Pd", "Pd", "Pd", "B", "B", "B", "B", "Pd", "Pd", "Pd", "Pd", "Pd", "Pd", "Pd", "Pd", "Al", "Al", "Al", "Al", "Al", "Al", "N", "N", "N", "N", "N", "N", "Ga", "Ga", "Ga", "Ga", "Ga", "Ga", "N", "N", "N", "N", "N", "N", "Al", "Al", "Al", "Al", "Al", "Al", "N", "N", "N", "N", "N", "N", "Ga", "Ga", "Ga", "Ga", "Ga", "Ga", "N", "N", "N", "N", "N", "N", "Al", "Al", "Al", "Al", "Al", "Al", "N", "N", "N", "N", "N", "N", "Ga", "Ga", "Ga", "Ga", "Ga", "Ga", "N", "N", "N", "N", "N", "N", "Al", "Al", "Al", "Al", "Al", "Al", "N", "N", "N", "N", "N", "N", "Ga", "Ga", "Ga", "Ga", "Ga", "Ga", "N", "N", "N", "N", "N", "N", "Al", "Al", "Al", "Al", "Al", "Al", "N", "N", "N", "N", "N", "N", "B", "B", "B", "Pd", "Pd", "Pd", "Pd", "Pd", "Pd", "Pd", "Pd", "B", "B", "B", "B", "Pd", "Pd", "Pd", "Pd", "B", "B", "Pd", "Pd", "Pd", "Pd", "B", "B", "Pd", "Pd", "Pd", "Pd", "B", "B", "Pd", "Pd", "Pd", "Pd"], "cartesian_positions_angstrom": [[3.862, 2.609, -15.312], [-0.619, 2.812, -15.298], [-2.901, 6.882, -15.302], [1.412, 6.72, -15.259], [-1.881, 8.837, -15.137], [0.396, 4.763, -15.046], [-0.763, 1.35, -13.76], [-3.102, 5.45, -13.77], [1.4, 1.242, -13.741], [1.813, 4.265, -13.601], [-0.913, 5.425, -13.534], [-0.584, 8.188, -13.602], [3.587, 2.428, -12.57], [-3.105, 7.074, -12.52], [-0.409, 2.922, -12.522], [1.567, 6.695, -12.394], [1.603, 2.708, -10.618], [-0.019, 5.456, -10.584], [-1.571, 8.173, -10.588], [-3.151, 5.506, -10.454], [-4.715, 8.151, -10.454], [3.145, 5.428, -10.416], [0.032, 3.652, -9.947], [-3.14, 9.083, -9.938], [-1.544, 6.364, -9.91], [1.563, 6.348, -9.911], [3.13, 3.626, -9.873], [-0.029, 9.058, -9.859], [-1.56, 6.362, -7.944], [-3.14, 9.079, -7.958], [0.019, 3.636, -7.954], [3.136, 3.619, -7.921], [-0.016, 9.07, -7.912], [1.566, 6.353, -7.924], [-1.564, 2.729, -7.294], [-3.138, 5.447, -7.284], [0.005, -0.0, -7.279], [0.002, 5.443, -7.274], [1.566, 2.714, -7.271], [-1.586, 8.166, -7.263], [1.576, 8.171, -5.383], [-1.577, 8.17, -5.374], [3.149, 5.449, -5.387], [-0.0, 5.445, -5.377], [0.003, 0.0, -5.382], [1.57, 2.72, -5.377], [0.001, 9.078, -4.812], [-3.147, 9.079, -4.804], [1.574, 6.354, -4.814], [-1.572, 6.353, -4.808], [3.145, 3.632, -4.815], [-0.0, 3.63, -4.809], [0.0, 9.08, -2.846], [-3.145, 9.08, -2.846], [1.573, 6.356, -2.846], [-1.573, 6.356, -2.846], [3.145, 3.632, -2.846], [0.0, 3.632, -2.846], [1.573, 8.172, -2.178], [-1.573, 8.172, -2.178], [3.145, 5.448, -2.178], [0.0, 5.448, -2.178], [0.0, 0.0, -2.178], [1.573, 2.724, -2.178], [1.573, 8.172, -0.286], [-1.573, 8.172, -0.286], [3.145, 5.448, -0.286], [0.0, 5.448, -0.286], [0.0, 0.0, -0.286], [1.573, 2.724, -0.286], [0.0, 9.08, 0.286], [-3.145, 9.08, 0.286], [1.573, 6.356, 0.286], [-1.573, 6.356, 0.286], [3.145, 3.632, 0.286], [0.0, 3.632, 0.286], [0.0, 9.08, 2.252], [-3.145, 9.08, 2.252], [1.573, 6.356, 2.252], [-1.573, 6.356, 2.252], [3.145, 3.632, 2.252], [0.0, 3.632, 2.252], [1.573, 8.172, 2.919], [-1.573, 8.172, 2.919], [3.145, 5.448, 2.919], [0.0, 5.448, 2.919], [0.0, 0.0, 2.919], [1.573, 2.724, 2.919], [1.572, 8.171, 4.81], [-1.574, 8.166, 4.818], [3.144, 5.449, 4.81], [-0.006, 5.446, 4.814], [0.005, -0.004, 4.809], [1.57, 2.719, 4.814], [0.002, 9.076, 5.391], [-3.145, 9.073, 5.391], [1.567, 6.358, 5.385], [-1.579, 6.349, 5.4], [3.15, 3.629, 5.367], [-0.004, 3.632, 5.384], [3.149, 3.623, 7.313], [1.554, 6.357, 7.34], [-0.001, 9.068, 7.35], [-0.001, 3.634, 7.35], [-3.133, 9.071, 7.361], [-1.577, 6.346, 7.372], [1.586, 2.73, 7.962], [3.122, 5.435, 7.98], [-1.557, 8.16, 8.015], [0.003, 5.448, 8.02], [-0.008, 10.886, 8.016], [1.558, 8.16, 8.066], [-1.536, 2.738, 9.851], [1.534, 2.704, 9.852], [0.053, 0.04, 9.9], [-1.609, 8.136, 9.925], [-0.052, 5.395, 9.925], [-3.105, 5.464, 9.965], [-0.003, 3.592, 10.337], [1.599, 0.932, 10.346], [-1.561, 6.351, 10.474], [3.146, 3.635, 10.483], [1.598, 6.33, 10.542], [-0.026, 9.099, 10.565], [3.161, 3.693, 11.923], [1.56, 6.15, 11.964], [-0.208, 9.284, 11.994], [2.202, 1.539, 12.436], [-0.381, 2.882, 12.45], [-0.396, 5.858, 12.633], [-2.908, 6.826, 12.661], [1.869, 4.288, 13.51], [4.411, 3.0, 13.55], [2.134, 7.012, 13.796], [-0.562, 8.349, 13.873], [-0.382, 4.285, 13.904], [-2.818, 8.382, 13.938], [3.136, 3.615, 15.196], [0.808, 7.687, 15.341], [2.105, 1.714, 15.344], [-0.526, 2.777, 15.322], [-0.206, 5.74, 15.4], [-2.887, 6.9, 15.416], [-0.358, 4.249, 16.851], [-2.75, 8.397, 16.861], [4.469, 3.023, 16.768], [2.15, 7.11, 16.862], [1.841, 4.181, 16.78], [-0.538, 8.263, 16.875], [3.159, 3.595, 18.329], [0.815, 7.68, 18.404], [2.143, 1.661, 18.341], [-0.185, 5.727, 18.343], [-0.562, 2.817, 18.336], [-2.924, 6.915, 18.348], [-0.384, 4.284, 19.822], [-2.727, 8.362, 19.83], [4.492, 3.041, 19.876], [2.113, 7.116, 19.959], [1.844, 4.17, 19.882], [-0.522, 8.256, 19.93]]}}], "notes_on_the_results": {"notes": ["at hole barriers under 0.60 eV the Fermi level is inside r²SCAN's own valence band, whose holes may hold the barrier up", "the search could add or remove atoms at the chemical potentials given, as if from a reservoir, and the interface energy includes what that gained; had the two crystals been their only source, with pure elements left over or the alloy's proportions shifted, the same cells would give 1.87 J/m², or less if those elements reacted in turn"]}, "run_times": ["structure search with the learned potential PET-MAD, 4 runs (112 to 216 atoms): 416 to 994 s each on 16 vCPUs (AMD EPYC).", "r²SCAN relaxation in our DFT code, 4 runs (112 to 216 atoms): 284 to 571 s each on 16 vCPUs (Intel Xeon).", "r²SCAN single point in our DFT code (215 atoms): 1,991 s on 16 vCPUs (Intel Xeon).", "r²SCAN single point in our DFT code, 3 runs (112 to 216 atoms): 176 to 584 s each on 16 vCPUs (Intel Xeon)."]}